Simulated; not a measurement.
{"formula": "LaAl2", "space_group": "Fd-3m", "property": "relaxed structure and ground state", "method": {"name": "SCAN", "program": "VASP 6.6.1", "in_general": "The crystal is relaxed with density functional theory in VASP, a plane-wave PAW code, using SCAN, a meta-GGA functional, with spin. DFT starts from a learned potential's guess (PET-MAD or PET-OMat) where that lies near the starting structure, and from the starting structure too where the guess goes far. A few collinear magnetic orders are tried wherever a moment survives, and the relaxation keeps the starting symmetry unless such an order lowers it. All this is at 0 K, for perfectly ordered crystals, without zero-point energy, spin–orbit coupling, a Hubbard U or long-range dispersion forces. VASP gives the energies, forces and stresses, and our own optimiser moves the atoms and the cell, with the stress corrected for the finite cutoff."}, "structure": {"origin_choice": 2, "cell": {"a": 8.112}, "sites": [["La", "8a", 0.125, 0.125, 0.125], ["Al", "16d", 0.5, 0.5, 0.5]], "relaxed_in": "SCAN", "starting_structure": "a calculated one from the Materials Project", "before_relaxation": {"space_group": "Fd-3m", "origin_choice": 2, "cell": {"a": 8.129}, "sites": [["La", "8a", 0.125, 0.125, 0.125], ["Al", "16d", 0.5, 0.5, 0.5]]}}, "values": {"volume_Å3_per_atom": 22.25, "density_g_per_cm3": 4.8, "formation_energy_eV_per_atom": -0.535, "band_gap_eV": 0.0, "magnetic_order": "none"}, "notes_on_the_results": {"notes": ["Relaxed LaAl₂: space group Fd-3m, 6 atoms in the primitive cell, 22.25 Å³ per atom, 4.80 g/cm³", "Neighbours: La has 12 Al at 3.36 Å and 4 La at 3.51 Å. Al has 6 Al at 2.87 Å and 6 La at 3.36 Å [icosahedron].", "Formation energy: −0.535 eV per atom, from double hcp La (space group P6_3/mmc) and fcc Al (space group Fm-3m).", "Magnetism: no moments. No lower state came from starting with parallel spins. The first, coarse run had moments, which died in the relaxation.", "Band gap (SCAN): none, so it is a metal. The density of states at the Fermi level, averaged over about 0.1 eV, is 0.62 per eV per atom."]}, "run_times": {"this_calculation": ["VASP, SCAN single point, 4 runs (6 atoms): from 30 s (6×6×6 k-mesh, light settings) to 87 s (6×6×6 k-mesh, spin-polarised, light settings) on 4 vCPUs (AMD EPYC), summing to 3.6 min.", "The learned potential PET-OMat, finite-difference Hessian to precondition DFT's relaxation, 2 runs (6 atoms): 10 to 11 s each on 4 vCPUs (AMD EPYC).", "VASP, SCAN relaxation, 2 runs (6 atoms, 5×5×5 k-mesh, spin-polarised, 3 steps): 3.5 to 3.6 min each on 4 vCPUs (AMD EPYC).", "VASP, SCAN single point with band energies (6 atoms, 7×7×7 k-mesh, bands at 47 k-points): 2.1 min on 4 vCPUs (AMD EPYC).", "Together these used 52 vCPU-minutes."]}}